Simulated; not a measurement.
{"formula": "SrCuBe2F8", "space_group": "C2/m", "property": "refractive index and optical absorption", "method": {"name": "r²SCAN by independent particles, moved to HSE06's gap, without excitons, local fields, phonons or spin–orbit coupling", "program": "dft", "known_error": "We have no test on magnets, and in our tests on 54 other crystals with direct gaps over 1.2 eV, it missed the refractive index measured below the gap by 3% on average."}, "notes": ["The onsets share the error of HSE06's gap. In our tests on 44 magnetic insulators of 3d metals, HSE06 missed the measured gap, mostly an edge of absorption, by 0.7 eV on average, and was usually too wide.", "Coordinates of k are in the reciprocal axes of the conventional cell.", "The remaining notes are on the crystal's structure and ground state.", "r²SCAN can choose the wrong magnetic order, or give one to a crystal that really has none."], "caution": "Some of these results are doubtful; see the notes after them.", "structure": {"cell": {"a": 7.714, "b": 5.305, "c": 7.35, "beta": 95.98}, "sites": [["Sr", "2a", 0, 0, 0], ["Cu", "2c", 0, 0, 0.5], ["Be", "4i", 0.3753, 0, 0.7243], ["F", "4i", 0.2403, 0, 0.5541], ["F", "4i", 0.3026, 0, 0.913], ["F", "8j", 0.0129, 0.2574, 0.2824]], "relaxed_in": "r²SCAN", "starting_structure": "a calculated one from the Alexandria database"}, "values": {"refractive_index_at_long_wavelengths": 1.39, "electronic_permittivity": 1.92, "refractive_index_at_589_nm": 1.39, "refractive_index_at_589_nm_by_polarisation": {"along b": 1.38, "at 25° from c": 1.39, "at 31° from a": 1.4}, "birefringence_at_long_wavelengths": 0.02, "birefringence_at_589_nm": 0.021, "abbe_number": 120, "onset_of_direct_absorption_at_1_per_μm_eV": 7.58, "onset_above_band_gap_eV": 2.78, "onset_of_direct_absorption_at_10_per_μm_eV": 7.8, "direct_absorption_at_589_nm_per_μm": 0, "efficiency_of_an_ideal_solar_cell_0.5_μm_thick_by_direct_absorption_percent": 0.0}, "ground_state": {"method": "r²SCAN", "program": "dft", "energy_above_hull_meV_per_atom": 44, "magnetic_order": "ferromagnetic", "kind_of_order_is_decided_in_this_method": false}, "notes_on_the_results": {"notes": ["Every transition is moved up by 3.40 eV, which makes the least direct gap 4.82 eV, as in HSE06. The band gap in HSE06 is 4.80 eV, and without phonons nothing is absorbed between the two.", "The transition across r²SCAN's least direct gap, at the zone-boundary point k = (1, 0, 0), is forbidden or nearly so: its Kane energy 2|p|²/m is under 0.01 eV. No transition at that point up to 3.0 eV higher has a mean Kane energy of 1 eV.", "Direct absorption that is under 1 per μm, but can still matter in a thick piece, begins at the least direct gap of 4.82 eV.", "Some polarisation reaches 1 per μm at 5.69 eV, but from 5.75 to 7.53 eV none does, and only at 7.73 eV do they all. The first polarisation lies along b and the last at 19° from a, 90° apart. In between, the strongest absorption falls back to 0.00 per μm, at 5.88 eV.", "Up to 12 eV, the mean ε₂, smoothed by 0.1 eV, has peaks of 0.48 at 8.3 eV and 0.30 at 10.5 eV.", "The shift exceeds the gap that it corrects, so the strength of the absorption near the edge is uncertain. Where that absorption is strong, the index is uncertain too, even at long wavelengths. In a magnet one shift for all transitions is crude, and those within an ion's own shell, which colour many such crystals, are missing.", "A weaker band lies below the main absorption, and the onset at 1 per μm may be either's.", "The remaining notes are on the crystal's structure and ground state.", "The magnetic order is undecided, since the lowest states are too close to rank with confidence.", "The gap depends on the order: in r²SCAN and on the same k-points, another state, with opposed spins and no net moment, has a gap that is 0.10 eV wider.", "Without a U, the gap in r²SCAN of a compound with moments on an open d shell can be several times too narrow."]}, "run_times": {"this_property": ["HSE06 single point with band energies (12 atoms, 48 k-points, bands at 6 k-points, spin-polarised): 31 s on 16 vCPUs (Intel Xeon).", "r²SCAN single point with independent-particle optics (12 atoms, 256 k-points, 84 bands, k·p interpolation between the k-points, spin-polarised): 41 s on 16 vCPUs (Intel Xeon).", "r²SCAN single point with independent-particle optics (12 atoms, 256 k-points, 1 k-point for the optics, 21 empty bands, spin-polarised): 31 s on 16 vCPUs (Intel Xeon).", "Together these used 27 vCPU-minutes."]}}